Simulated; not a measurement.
{"formula": "Na2Cu2S3", "space_group": "C2/m", "property": "electric field gradients and quadrupole couplings", "method": {"name": "r²SCAN", "program": "dft", "known_error": "In our tests on 74 crystals, 83 quadrupole couplings of various elements lay typically 10% from the measured ones, and within 25% four times in five, though small ones can be far off."}, "notes": ["The gradients are for atoms at rest. Vzz is the tensor's principal value of largest size. A coupling is the size of eQVzz/h, for the isotope's tabulated quadrupole moment Q (Stone, IAEA, INDC(NDS)-0833, 2021). A site's number counts its element's sites in the structure's order."], "caution": "Some of these results are doubtful; see the notes after them.", "structure": {"cell": {"a": 14.978, "b": 3.823, "c": 10.699, "beta": 124.83}, "sites": [["Na", "4i", 0.123, 0, 0.4695], ["Na", "4i", 0.2334, 0, 0.837], ["Cu", "4i", 0.0869, 0, 0.1516], ["Cu", "4i", 0.4664, 0, 0.1921], ["S", "4i", 0.1065, 0, 0.9526], ["S", "4i", 0.3473, 0, 0.7048], ["S", "4i", 0.435, 0, 0.3806]], "relaxed_in": "r²SCAN", "starting_structure": "a calculated one from the Alexandria database"}, "values": {"sites": {"Na1": {"Vzz_1e21_V_per_m2": -0.16, "asymmetry": 0.59, "isotope": "23Na", "quadrupole_coupling_size_MHz": 0.396, "highest_NQR_line_MHz": 0.209}, "Na2": {"Vzz_1e21_V_per_m2": -0.77, "asymmetry": 0.58, "isotope": "23Na", "quadrupole_coupling_size_MHz": 1.93, "highest_NQR_line_MHz": 1.02}, "Cu1": {"Vzz_1e21_V_per_m2": 2.29, "asymmetry": 0.19, "Vzz_axis": "towards a neighbouring S", "isotope": "63Cu", "quadrupole_coupling_size_MHz": 12.2, "highest_NQR_line_MHz": 6.13}, "Cu2": {"Vzz_1e21_V_per_m2": -0.5, "asymmetry": 0.88, "Vzz_axis": "towards a neighbouring S", "isotope": "63Cu", "quadrupole_coupling_size_MHz": 2.64, "highest_NQR_line_MHz": 1.48}, "S1": {"Vzz_1e21_V_per_m2": 2.33, "asymmetry": 0.5, "isotope": "33S", "quadrupole_coupling_size_MHz": 3.91, "highest_NQR_line_MHz": 2.04}, "S2": {"Vzz_1e21_V_per_m2": -4.91, "asymmetry": 0.98, "isotope": "33S", "quadrupole_coupling_size_MHz": 8.24, "highest_NQR_line_MHz": 4.73}, "S3": {"Vzz_1e21_V_per_m2": 25.6, "asymmetry": 0.18, "isotope": "33S", "quadrupole_coupling_size_MHz": 42.9, "highest_NQR_line_MHz": 21.6}}}, "ground_state": {"method": "r²SCAN", "program": "dft", "energy_above_hull_meV_per_atom": 23, "magnetic_order": "none"}, "notes_on_the_results": {"notes": ["At Cu2, a coarser mesh of k-points changes the gradient by 12%.", "By Löwdin's projections, Cu1's d orbitals hold 9.70 electrons, and dxy + dx²−y² − (dxz + dyz)/2 − dz² is −0.02, with z along the axis of Vzz; Cu2's d orbitals hold 9.70 electrons, and dxy + dx²−y² − (dxz + dyz)/2 − dz² is −0.03, with z along the axis of Vzz. These counts move charge from anions to cations, so they compare only between sites with like neighbours, and to about 0.03 electron. A positive imbalance makes Vzz more positive, but uneven p orbitals, which aren't counted, often outweigh it.", "At Na1, Na2, S1, S2 and S3, a coarser mesh of k-points may change the gradient by up to a quarter, or by 0.04 × 10²¹ V/m² where it is small.", "Where the asymmetry is near 1, Vzz's sign and axis say little."]}, "run_times": {"this_property": ["r²SCAN single point with electric field gradients, 2 runs (14 atoms): 25 s (400 k-points) and 38 s (756 k-points) on 16 vCPUs (Intel Xeon).", "r²SCAN single point (14 atoms, 400 k-points): 34 s on 16 vCPUs (Intel Xeon).", "Together these used 26 vCPU-minutes."]}}